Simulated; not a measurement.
{"formula": "Sr2CdZnO2S2", "space_group": "P3m1", "property": "lattice thermal conductivity", "of": {"temperature_K": 600}, "method": {"name": "the phonons' Boltzmann equation with three-phonon, four-phonon and isotope scattering, and wave-like tunnelling between branches, on forces from r²SCAN", "program": "The DFT code, phono3py 4.13 and FourPhonon 1.3, with our own scripts for the force constants", "known_error": "In our tests near 300 K, some in PBEsol, crystals that were too anharmonic for this method or had imaginary modes came out at 0.3 to 4 times the measured value."}, "notes": ["Cd and Zn are ordered here on sites with like surroundings, over which a real sample may mix them at random. The conductivity is the ordered model's. Scattering by disorder is left out, so the disordered alloy's may be several times lower, above all where it mixes unlike masses.", "An element's sites are numbered in the order in which the structure lists them.", "Wavevectors q are in the reciprocal axes of the conventional cell.", "The remaining notes are on the crystal's structure and ground state.", "The gap in r²SCAN is typically 20 to 30% too narrow, by our tests."], "caution": "Some of these results are doubtful; see the notes after them.", "structure": {"cell": {"a": 3.968, "c": 11.96}, "sites": [["Sr", "1a", 0, 0, 0], ["Sr", "1b", "1/3", "2/3", 0.478], ["Cd", "1c", "2/3", "1/3", 0.7212], ["Zn", "1c", "2/3", "1/3", 0.2207], ["O", "1c", "2/3", "1/3", 0.0636], ["O", "1c", "2/3", "1/3", 0.5436], ["S", "1a", 0, 0, 0.2904], ["S", "1b", "1/3", "2/3", 0.815]], "relaxed_in": "r²SCAN", "starting_structure": "a calculated one from the Open Quantum Materials Database"}, "values": {"conductivity_W_per_m_K": null}, "ground_state": {"method": "r²SCAN", "program": "dft", "energy_above_hull_meV_per_atom": 4, "magnetic_order": "none"}, "notes_on_the_results": {"notes": ["The conductivity isn't settled, since in displacements as large as thermal motion's at 600 K the cubic forces are 31.6% of the harmonic ones, and we trust force constants of the lattice at rest only up to 30%. Its phonons' widths are on average 5.4% of their frequencies. The fitted force constants give no imaginary phonon.", "The solution itself came to 2.00 W/(m K), as a mean over directions. That and the figures below may be far off, and count as no values. In our tests, crystals that were too anharmonic mostly came out at 0.4 to 0.9 times their measured conductivities, but CuI at 4 times. The force constants were fitted to the forces in 170 randomly displaced supercells, with Born charges found by perturbation theory with r²SCAN.", "By direction, the solution came to 2.26 W/(m K) in the plane of a and b, and 1.48 along c.", "The heat capacity is 1.97 MJ/(m³ K). In displacements as large as classical thermal motion's, the cubic forces are 32% of the harmonic ones. The strongest bonds set that figure, which says little of a loosely held atom. Over all the modes, most of which carry little heat, the phonons' widths are on average 5.4% of their frequencies. Four-phonon collisions make 16% of the scattering of those that carry the heat.", "Half of the heat is carried by phonons below 51 cm⁻¹, and nine tenths below 163, in a spectrum that reaches 620 and whose widest gap runs from 404 to 453. Half is carried by free paths of over 11 nm, in modes that hold 1.4% of the heat capacity. Half is carried by phonons that are faster than 2.3 km/s, and half by those that live longer than 5.0 ps. These medians follow whichever modes still carry the heat, so more scattering can raise them.", "By frequency, in steps of 50 cm⁻¹ from zero, the shares of the heat are 49, 26, 13, 5, 1 and 1%, with 5% above 300. By branch, counted from the lowest at each wavevector, the first 6 carry 21, 17, 19, 4, 7 and 5%, and the other 18 together 27%.", "These are the 8 modes with the largest shares of the heat on this mesh of 1,445 wavevectors, each with its number of equivalent wavevectors, its frequency, speed and lifetime, and their joint share: branch 3 at q = (1/17, 0, 0), ×6, 28 cm⁻¹, 4.8 km/s, 24 ps, 5.5%; branch 1 at q = (1/17, 0, 0), ×6, 14 cm⁻¹, 2.4 km/s, 66 ps, 3.9%; branch 3 at q = (0, 0, 1/5), ×2, 25 cm⁻¹, 4.5 km/s, 41 ps, 3.0%; branch 1 at q = (1/17, 0, 1/5), ×6, 19 cm⁻¹, 2.5 km/s, 51 ps, 2.9%; branch 2 at q = (1/17, 0, 0), ×6, 15 cm⁻¹, 2.7 km/s, 30 ps, 2.2%; branch 3 at q = (1/17, 0, 1/5), ×6, 38 cm⁻¹, 4.6 km/s, 11 ps, 2.2%; branch 1 at q = (0, 1/17, 1/5), ×6, 18 cm⁻¹, 2.4 km/s, 39 ps, 2.0%; branch 3 at q = (0, 1/17, 1/5), ×6, 38 cm⁻¹, 4.6 km/s, 9.7 ps, 1.8%. The modes nearest Γ also stand for the longer waves that the mesh misses, so their shares, and those of the lowest frequencies, depend on the mesh. The four-phonon rates are sampled at random, so the lifetime and share of a mode that is scattered mostly that way can be far off.", "It would be 20% higher without four-phonon scattering, the same with one isotope of each element, and 1% lower by relaxation times, which treat every collision as resisting the flow. Tunnelling between modes gives 8% of it, or 0.16 W/(m K), which is left out of the shares of the heat above. Our own correction for the longest sound waves, which phono3py's mesh samples poorly, gives 11% of the conductivity. In grains of 100 nm, whose walls scatter every phonon, it is 1.59 W/(m K), or 80% as much. That includes 0.16 W/(m K) of tunnelling, which was calculated again with the walls' scattering added to the modes' widths. Of the heat in those grains, tunnelling aside, half is carried below 68 cm⁻¹ and nine tenths below 177, and the lowest three branches carry 47%. With tunnelling, the conductivity within such a grain is 1.87 W/(m K) along a, 1.87 along b and 1.01 along c. Tunnelling isn't calculated again for the mean values without four-phonon scattering and with one isotope of each element, but is held at 0.16 W/(m K).", "By the fitted force constants, the lowest optical mode at Γ is 58 cm⁻¹, moving the atoms mostly perpendicular to c, with 55% of its kinetic energy on Cd, 20% on Zn and 15% on S; and the lowest mode of the waves that double the cell, at A, is 33 cm⁻¹, moving the atoms mostly perpendicular to c, with 33% of its kinetic energy on Cd, 31% on Sr (31% on Sr1), 15% on Zn and 14% on S. Under 40 cm⁻¹ the fit can be off by tens of cm⁻¹, and can hide a weak instability. A mode can be low because its atoms are heavy, so these shares needn't show which atom is held most loosely.", "At 600 K its phonons are strongly damped. Heat then also shifts their frequencies, which is left out, and can change the value by a third or more.", "A separate calculation of its harmonic spectrum, by frozen waves, found no imaginary mode at its own wavevectors."]}, "run_times": {"this_property": ["Drawing of randomly displaced supercells: 1 s on 4 vCPUs (Intel Xeon).", "r²SCAN single point, 172 runs: from 4 s (24 atoms, 4 k-points) to 26 s (24 atoms, 18 k-points) on 4 vCPUs, summing to 36 min.", "r²SCAN single point, 2 runs (40 atoms, 10 k-points): 11 to 12 s each on 16 vCPUs (Intel Xeon).", "r²SCAN DFPT permittivity and Born charges with their ground state (8 atoms, 144 k-points, further k-points of its own for the field's response): 11 s on 16 vCPUs (AMD EPYC).", "phono3py and FourPhonon, phonon Boltzmann transport with three-phonon scattering and randomly sampled four-phonon processes, after a fit of force constants to given forces (8 atoms, 1,445 three-phonon q-points): 5.2 min on 16 vCPUs (Intel Xeon).", "Together these used 3.9 vCPU-hours."]}}